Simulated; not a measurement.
{"formula": "Zr4TiZn7", "space_group": "P-1", "property": "plasma frequency and Fermi velocity", "method": {"name": "r²SCAN", "program": "The DFT code and BoltzTraP2 26.3.1", "known_error": "In our tests on 28 metals, its plasma frequencies missed the measured ones by 13% in the median and were mostly too high, most of all in the magnets Fe and FeSn, at 1.7 and 2.6 times the measured."}, "notes": ["BoltzTraP2 interpolated the bands from 5644 irreducible k-points. The sums over the Fermi surface are at 300 K, without spin–orbit coupling. The plasma frequency is Drude's, unscreened. All electrons are taken to have one mean free path λ, which isn't calculated. Correlations that make electrons heavier are left out.", "These are the figures of the magnetic order that is given, and can change much with that order.", "The remaining notes are on the crystal's structure and ground state.", "r²SCAN can give a metal moments that are too large, or that the real one lacks, and can choose the wrong order."], "structure": {"cell": {"a": 5.482, "b": 5.577, "c": 7.831, "alpha": 79, "beta": 75.4, "gamma": 65.1}, "sites": [["Zr", "2i", 0.1509, 0.2616, 0.6269], ["Zr", "2i", 0.4847, 0.3528, 0.2043], ["Ti", "1a", 0, 0, 0], ["Zn", "1c", 0, 0.5, 0], ["Zn", "2i", 0.0433, 0.1797, 0.2886], ["Zn", "2i", 0.3294, 0.7363, 0.4557], ["Zn", "2i", 0.4915, 0.1534, 0.8705]], "relaxed_in": "r²SCAN", "starting_structure": "a calculated one from the Alexandria database"}, "values": {"plasma_frequency_eV": 1.82, "rms_fermi_velocity_1e5_m_per_s": 1.99, "resistivity_times_mean_free_path_1e-16_ohm_m2": 33.2, "lowest_plasma_frequency_eV": 1.57, "highest_plasma_frequency_eV": 2.03, "resistivity_times_mean_free_path_along_best_axis_1e-16_ohm_m2": 28.0, "resistivity_times_mean_free_path_along_worst_axis_1e-16_ohm_m2": 41.8}, "ground_state": {"method": "r²SCAN", "program": "dft", "energy_above_hull_meV_per_atom": 106, "magnetic_order": "antiferromagnetic"}, "notes_on_the_results": {"notes": ["The plasma frequency is 2.03 eV at 21° from the normal to the ac plane, 1.83 at 14° from c and 1.57 at 23° from a, with a root mean square of 1.82. On their own k-mesh, these sums have 0.56 states per eV and atom at the Fermi level.", "The resistivity times λ is 28.0 × 10⁻¹⁶ Ω m² at 18° from [1−1−1], 32.7 at 16° from [01−1] and 41.8 at 13° from a, with a harmonic mean of 33.2."]}, "run_times": {"this_property": ["r²SCAN single point with band energies, 22 runs (24 atoms, 243 k-points, spin-polarised): from 1.7 min (bands at 375 k-points) to 7.2 min (bands at 523 k-points) on 16 vCPUs, summing to 88 min.", "BoltzTraP2, band interpolation and Boltzmann transport, 4 runs (24 atoms, 24 bands): from 6 s (106 irreducible k-points) to 36 s (2,094 irreducible k-points) on 4 vCPUs (AMD EPYC), summing to 58 s.", "BoltzTraP2, band interpolation and Boltzmann transport (24 atoms, 24 bands, 5,644 irreducible k-points): 83 s on 32 vCPUs (Intel Xeon).", "Together these used 24 vCPU-hours."]}}